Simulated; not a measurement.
{"material": "Cr(110) on Hf-ended SrHfO₃(101) (orthorhombic perovskite structure)", "family": "metal films on oxides and halides", "design": {"metal": "Cr(110)", "substrate": "SrHfO3(101):Hf"}, "interface": "Cr(110) on Hf-ended SrHfO₃(101) (orthorhombic perovskite structure)", "metal_structure": "bcc", "model": "A clean film on a clean face, at 0 K. It is strained to a common cell with at least six of its atoms to a layer, and never to a smaller one or a multiple of that, even where the two lattices match, so it usually meets the face at many different sites. The work of adhesion is the work to part them, or twice the metal's surface energy if that is less. The contact angle follows from it by the Young–Dupré equation.", "method": "r²SCAN+rVV10 with PAW at 450 eV, in our DFT code. The learned potential PET-MAD searched for the face's reconstruction and the film's placing, and DFT relaxed the lowest that it found, with the ceramic's lower half held and the film's outer layers rigid. There is no dipole correction. Each material's crystal and surface energy, and an insulator's band edges, were calculated once beforehand, and aren't among this design's timed runs.", "check_against_measurements": {"summary": "The work of adhesion was compared with published wetting, mostly read at second hand (Harding 1970, Ogino 1973, Li 1992, Gladkikh 2015, and others). Nearly all is of liquid drops, whose works were divided by 0.78, the median ratio of the liquids' measured tensions to the calculated surface energies. On 46 pairs, changes were 0.73 J/m² off, against 0.84 for predicting none, but changes of substrate alone were no better than predicting none, and Fe, Co and Ni on silica came out about 1 J/m² too low. So the least change is supported only for a change of metal. A single contact angle, fitted to all pairs, does better, at 0.60. Pairs that reacted in the laboratory were left out, though some are allowed here, such as Ti on MgO. The angle was not scored, and the height and the barrier are unchecked. Three pairs that were found later, on Y₂O₃ and BaTiO₃, were missed by 0.4 to 0.6 J/m², and leave those figures nearly as they are. Only 16 of the listed crystals were compared, so the rest are unchecked, as are films of Sb, Bi and compounds.", "properties": {"work of adhesion": {"bar": "missed, with an error in a change of 0.73 J/m² where at most 0.45 was allowed, and 73% of signs right where 80% were needed", "least_change_taken_as_resolved": "0.8 J/m²"}}, "failed": {"a work of adhesion's change between two substrates": "an error in a change of 0.68 J/m², against a bar of 0.45 and 0.60 for predicting no change"}}, "known_limit": "The work to part is the strained film's, while the metal's surface energy is the unstrained one. The contact angle, the cap on the work of adhesion and any interface energy therefore mix the two, and may be biased where the strain changes the film's area by over 5%, as it does in this cell. The size of that bias wasn't calculated.", "warnings": ["This face's ending names its highest atoms, or an ionic crystal's highest cation, which needn't make up its whole outer plane.", "To fit the cell, the film is strained by over 7% in one direction, far more than a thick film would hold. The work to part is that strained film's, while the metal's surface energy, which sets the contact angle and caps the work of adhesion, is the unstrained one.", "This method makes chromium far too magnetic, with 2.4 to 2.8 μB inside test films and a lattice constant of 2.945 Å in our DFT code, and 2.7 μB and 2.950 Å for the crystal in VASP, against a measured 0.62 μB and 2.884 Å (as quoted by Harris-Lee et al. 2021, arXiv:2103.02532). Held nonmagnetic, in cells of other strains, its surface energy was a quarter higher, and its work to part about 0.1 J/m² higher on three oxides and 1.0 higher on one nitride. So its values needn't be real chromium's.", "The pair was screened for reactions by a potential with no spin, which can miss this metal's."], "caution": "Some of these results are doubtful; see the notes after them.", "work_of_adhesion_J_per_m2": 2.03, "work_to_part_J_per_m2": 2.03, "work_to_part_before_sides_relax_J_per_m2": 3.25, "work_to_part_by_PET_MAD_J_per_m2": 1.63, "given_back_as_sides_relax_J_per_m2": {"film": 0.36, "ceramic": 0.86}, "contact_angle_degrees": 111, "metal_surface_energy_J_per_m2": 3.13, "ceramic_surface_energy_mean_of_both_faces_J_per_m2": 1.5, "first_layer_above_highest_ceramic_atom_angstrom": 2.08, "first_layer_to_nearest_ceramic_atom": {"Cr–O": {"least_angstrom": 1.95, "mean_angstrom": 2.77, "film_atoms": 12, "film_atoms_near_the_least": 5, "near_means_within_angstrom": 0.35}, "Cr–Hf": {"least_angstrom": 2.86, "mean_angstrom": 3.11, "film_atoms": 12, "film_atoms_near_the_least": 8, "near_means_within_angstrom": 0.35}, "Cr–Sr": {"least_angstrom": 3.62, "mean_angstrom": 4.84, "film_atoms": 12, "film_atoms_near_the_least": 1, "near_means_within_angstrom": 0.35}}, "in_the_top_angstrom_of_a_cell_of_the_bare_face": "8 O and 4 Hf", "area_angstrom2": 66.4, "film_principal_strains": [-0.0229, -0.0768], "angle_as_laid_between_film_shortest_in_plane_bond_and_face_shortest_repeat_degrees": 33.7, "k_mesh": [3, 3, 1], "electron_barrier_with_HSE06_edges_eV": 2.25, "ceramic_HSE06_gap_on_its_mesh_eV": 5.88, "barrier_range_over_the_middle_atoms_eV": 0.24, "barrier_definition": "The bulk's HSE06 conduction edge, lined up on the electrostatic potential at the slab's middle atoms, less the slab's r²SCAN+rVV10 Fermi level. The range is the span of those atoms' line-ups. That span is between single sites of a thin, relaxed slab, and isn't the mean's error. In 173 test designs the innermost atoms alone moved the mean by at most about 0.25 eV.", "bulk_HSE06_and_r2SCAN_edges_seconds_on_16_CPUs": 79, "crystals": ["SrHfO₃ is indexed in Pnma, with a = 5.781 Å, b = 8.139 Å, c = 5.754 Å, as DFT relaxed it. It started from the Materials Project's entry mp-3378, which PET-MAD relaxed first."], "structure_relaxed_by_PET_MAD": {"cell_angstrom": [[0.0, -8.139, 0.0], [8.156, 0.0, 0.0], [0.0, 0.0, 29.689]], "elements": ["O", "O", "O", "O", "Hf", "Hf", "Hf", "Hf", "O", "O", "O", "O", "Sr", "Sr", "O", "O", "O", "O", "Sr", "Sr", "O", "O", "O", "O", "Hf", "Hf", "Hf", "Hf", "O", "O", "O", "O", "Sr", "Sr", "O", "O", "O", "O", "Sr", "Sr", "O", "O", "O", "O", "Hf", "Hf", "Hf", "Hf", "O", "O", "O", "O", "Sr", "Sr", "O", "O", "O", "O", "Sr", "Sr", "Cr", "Cr", "Cr", "Cr", "Cr", "Cr", "Cr", "Cr", "Cr", "Cr", "Cr", "Cr", "Cr", "Cr", "Cr", "Cr", "Cr", "Cr", "Cr", "Cr", "Cr", "Cr", "Cr", "Cr", "Cr", "Cr", "Cr", "Cr", "Cr", "Cr", "Cr", "Cr", "Cr", "Cr", "Cr", "Cr", "Cr", "Cr", "Cr", "Cr", "Cr", "Cr", "Cr", "Cr", "Cr", "Cr", "Cr", "Cr"], "positions_angstrom": [[2.209, -2.034, 15.861], [4.075, -4.595, 16.057], [4.076, -7.613, 16.057], [6.39, -6.104, 16.106], [2.062, 0.048, 15.624], [6.151, -8.249, 15.803], [6.151, -3.96, 15.803], [2.064, -4.116, 15.623], [5.865, -2.035, 15.225], [0.032, -0.127, 15.551], [0.033, -3.944, 15.561], [1.875, -6.103, 15.195], [4.076, -6.105, 13.758], [-0.204, -6.104, 13.832], [2.353, -3.745, 13.648], [2.357, -0.322, 13.648], [5.919, -7.809, 13.743], [5.92, -4.4, 13.743], [0.152, -2.035, 13.653], [4.177, -2.034, 13.452], [6.404, -2.034, 12.013], [0.05, -4.367, 11.924], [0.05, -7.843, 11.924], [2.454, -6.104, 11.834], [6.176, -0.008, 11.633], [2.073, 0.01, 11.608], [2.073, -4.079, 11.607], [6.177, -4.062, 11.633], [1.755, -2.034, 11.405], [4.136, -0.3, 11.414], [4.136, -3.77, 11.415], [5.949, -6.104, 11.327], [8.139, -6.105, 9.743], [4.013, -6.105, 9.701], [6.409, -3.755, 9.592], [6.409, -0.316, 9.592], [1.866, -7.838, 9.585], [1.866, -4.372, 9.586], [4.247, -2.035, 9.549], [0.141, -2.035, 9.475], [2.399, -2.035, 7.832], [4.136, -4.447, 7.738], [4.136, -7.763, 7.739], [6.572, -6.105, 7.79], [2.1, -8.119, 7.498], [2.1, -4.092, 7.498], [6.171, -0.013, 7.513], [6.171, -4.058, 7.513], [5.749, -2.035, 7.35], [0.062, -0.373, 7.348], [0.062, -3.698, 7.348], [1.788, -6.105, 7.154], [4.154, -6.105, 5.717], [7.92, -6.105, 5.688], [2.281, -3.724, 5.5], [2.281, -0.348, 5.5], [6.045, -7.808, 5.519], [6.045, -4.402, 5.519], [0.37, -2.035, 5.574], [4.061, -2.036, 5.59], [2.018, -2.034, 17.804], [1.909, -6.106, 18.09], [4.759, -2.033, 18.208], [4.66, -6.105, 17.421], [7.386, -2.035, 18.257], [7.158, -6.102, 17.962], [0.504, -4.046, 17.977], [0.507, -0.02, 17.981], [3.472, -4.131, 18.02], [3.467, 0.063, 18.019], [6.046, -3.982, 18.452], [6.046, -0.089, 18.452], [1.974, -4.05, 19.987], [1.974, -0.022, 19.988], [4.652, -4.078, 20.155], [4.652, 0.009, 20.155], [7.449, -4.098, 20.129], [7.45, 0.027, 20.129], [0.635, -2.035, 20.039], [0.63, -6.104, 19.998], [3.318, -2.035, 20.023], [3.33, -6.105, 19.988], [6.054, -2.037, 20.225], [6.009, -6.105, 20.089], [1.971, -2.036, 22.107], [1.971, -6.106, 22.107], [4.69, -2.036, 22.107], [4.69, -6.106, 22.107], [7.409, -2.036, 22.107], [7.409, -6.106, 22.107], [0.612, -4.071, 22.107], [0.612, -0.001, 22.107], [3.331, -4.071, 22.107], [3.331, -0.001, 22.107], [6.05, -4.071, 22.107], [6.05, -0.001, 22.107], [1.971, -4.071, 24.189], [1.971, -0.001, 24.189], [4.69, -4.071, 24.189], [4.69, -0.001, 24.189], [7.409, -4.071, 24.189], [7.409, -0.001, 24.189], [0.612, -2.036, 24.189], [0.612, -6.106, 24.189], [3.331, -2.036, 24.189], [3.331, -6.106, 24.189], [6.05, -2.036, 24.189], [6.05, -6.106, 24.189]]}, "structure_relaxed_by_DFT": {"cell_angstrom": [[0.0, -8.139, 0.0], [8.156, 0.0, 0.0], [0.0, 0.0, 29.689]], "elements": ["O", "O", "O", "O", "Hf", "Hf", "Hf", "Hf", "O", "O", "O", "O", "Sr", "Sr", "O", "O", "O", "O", "Sr", "Sr", "O", "O", "O", "O", "Hf", "Hf", "Hf", "Hf", "O", "O", "O", "O", "Sr", "Sr", "O", "O", "O", "O", "Sr", "Sr", "O", "O", "O", "O", "Hf", "Hf", "Hf", "Hf", "O", "O", "O", "O", "Sr", "Sr", "O", "O", "O", "O", "Sr", "Sr", "Cr", "Cr", "Cr", "Cr", "Cr", "Cr", "Cr", "Cr", "Cr", "Cr", "Cr", "Cr", "Cr", "Cr", "Cr", "Cr", "Cr", "Cr", "Cr", "Cr", "Cr", "Cr", "Cr", "Cr", "Cr", "Cr", "Cr", "Cr", "Cr", "Cr", "Cr", "Cr", "Cr", "Cr", "Cr", "Cr", "Cr", "Cr", "Cr", "Cr", "Cr", "Cr", "Cr", "Cr", "Cr", "Cr", "Cr", "Cr"], "positions_angstrom": [[2.251, -2.035, 15.918], [4.1, -4.521, 16.08], [4.1, -7.689, 16.081], [6.526, -6.105, 16.042], [1.977, 0.052, 15.619], [6.217, -8.255, 15.691], [6.217, -3.955, 15.691], [1.978, -4.122, 15.62], [5.916, -2.035, 15.229], [0.013, -0.146, 15.141], [0.013, -3.925, 15.143], [1.893, -6.105, 15.143], [4.012, -6.105, 13.758], [-0.177, -6.104, 13.726], [2.424, -3.762, 13.659], [2.425, -0.308, 13.659], [5.817, -7.809, 13.71], [5.818, -4.402, 13.71], [0.183, -2.036, 13.534], [4.189, -2.035, 13.485], [6.365, -2.035, 11.996], [0.045, -4.332, 11.891], [0.044, -7.877, 11.891], [2.407, -6.105, 11.834], [6.159, -0.008, 11.622], [2.086, 0.006, 11.609], [2.086, -4.076, 11.609], [6.159, -4.063, 11.622], [1.773, -2.035, 11.402], [4.129, -0.279, 11.358], [4.129, -3.791, 11.359], [5.971, -6.105, 11.315], [8.139, -6.105, 9.743], [4.013, -6.105, 9.701], [6.409, -3.755, 9.592], [6.409, -0.316, 9.592], [1.866, -7.838, 9.585], [1.866, -4.372, 9.586], [4.247, -2.035, 9.549], [0.141, -2.035, 9.475], [2.399, -2.035, 7.832], [4.136, -4.447, 7.738], [4.136, -7.763, 7.739], [6.572, -6.105, 7.79], [2.1, -8.119, 7.498], [2.1, -4.092, 7.498], [6.171, -0.013, 7.513], [6.171, -4.058, 7.513], [5.749, -2.035, 7.35], [0.062, -0.373, 7.348], [0.062, -3.698, 7.348], [1.788, -6.105, 7.154], [4.154, -6.105, 5.717], [7.92, -6.105, 5.688], [2.281, -3.724, 5.5], [2.281, -0.348, 5.5], [6.045, -7.808, 5.519], [6.045, -4.402, 5.519], [0.37, -2.035, 5.574], [4.061, -2.036, 5.59], [2.176, -2.035, 17.872], [2.125, -6.105, 18.272], [4.96, -2.035, 18.35], [4.854, -6.105, 17.282], [7.583, -2.035, 18.348], [7.464, -6.106, 17.863], [0.8, -4.075, 18.353], [0.8, 0.004, 18.353], [3.629, -4.1, 18.081], [3.629, 0.029, 18.081], [6.24, -4.123, 18.549], [6.24, 0.052, 18.549], [2.185, -4.058, 20.365], [2.185, -0.012, 20.365], [4.874, -4.062, 20.476], [4.874, -0.008, 20.476], [7.619, -4.078, 20.475], [7.619, 0.008, 20.475], [0.817, -2.035, 20.414], [0.812, -6.105, 20.4], [3.513, -2.035, 20.342], [3.571, -6.105, 20.304], [6.247, -2.035, 20.493], [6.244, -6.105, 20.448], [2.173, -2.035, 22.548], [2.173, -6.105, 22.548], [4.891, -2.035, 22.548], [4.891, -6.105, 22.548], [7.61, -2.035, 22.548], [7.61, -6.105, 22.548], [0.813, -4.07, 22.548], [0.813, -0.0, 22.548], [3.532, -4.07, 22.548], [3.532, -0.0, 22.548], [6.251, -4.07, 22.548], [6.251, -0.0, 22.548], [2.173, -4.07, 24.631], [2.173, -0.0, 24.631], [4.891, -4.07, 24.631], [4.891, -0.0, 24.631], [7.61, -4.07, 24.631], [7.61, -0.0, 24.631], [0.813, -2.035, 24.631], [0.813, -6.105, 24.631], [3.532, -2.035, 24.631], [3.532, -6.105, 24.631], [6.251, -2.035, 24.631], [6.251, -6.105, 24.631]]}, "notes_on_the_results": {"warnings": ["The first layer has been pulled out of shape. For 1 of its 12 Cr, the nearest atom of the film's other layers is 3.28 Å away, against 2.49 Å as it was laid. Parting the film just behind that layer wasn't calculated."]}, "run_times": ["search of a film's placings with PET-MAD (108 atoms): 82 s on 16 vCPUs (AMD EPYC).", "r²SCAN+rVV10 relaxation of a slab in our DFT code (108 atoms): 1,175 s on 60 vCPUs (AMD EPYC).", "r²SCAN+rVV10 relaxation of a slab in our DFT code, 4 runs (48 to 60 atoms): 81 to 755 s each on 16 vCPUs (AMD EPYC).", "r²SCAN+rVV10 levels of a slab in our DFT code (108 atoms): 377 s on 60 vCPUs (Intel Xeon)."]}